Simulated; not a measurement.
{"formula": "Ag2GaAlO4", "space_group": "P-3m1", "property": "point defect", "of": {"defect": "Co on Ga's site"}, "method": {"name": "r²SCAN supercell at one k-point, searched from several starting structures in PBEsol, corrected for its size, and set against HSE06's band edges", "program": "VASP 6.6.1, with our DFT code for the band edges and the permittivity, and pydefect 0.10.1 for the correction", "known_error": "Twenty-nine levels of Ti to Cu, nearly all in tetrahedral semiconductors, were 0.2 eV from measured ones on average, but both in gaps of over 3.5 eV were 0.8 too high; formation energies were 0.5 eV off for Schottky and Frenkel pairs, nearly all in halides, and a like calculation of neutral oxygen vacancies was 0.8 eV off."}, "notes": ["Charges from +2 to −2 were calculated, in a supercell of 96 atoms whose images lie 10.2 Å apart. There, at one mean-value k-point, away from Γ, VASP relaxed 20 defect structures with PBEsol, and then, with r²SCAN, the best at each charge that the defect held. A relaxation stops, often at its first step in the second functional, once it is predicted to gain under 4 meV more in the first or 8 meV in the second, and that gain is counted. One that runs out of steps may have up to 50 meV left. The size correction (after Kumagai and Oba) uses a static permittivity of 8.2 to 11.4 by axis.", "An electron that might trap itself beside it wasn't sought. Only the nearest neighbours are listed, so longer bonds may be left out. HSE06 often makes so wide a gap too narrow, by a few tenths of an eV or, in the widest, by over 2 eV, so levels may lie further from one edge or both than is given, and one just inside the true gap may be missed. The edges' error also passes into the formation energies of charged states, and of those with a shallow or localised carrier.", "The remaining notes are on the crystal's structure and ground state.", "r²SCAN puts Cu's and Ag's filled d levels too high, so such a compound's gap is typically 0.8 to 1.5 eV too narrow, and can close."], "caution": "Some of these results are doubtful; see the notes after them.", "structure": {"cell": {"a": 2.931, "c": 12.349}, "sites": [["Ag", "2d", "1/3", "2/3", 0.253], ["Ga", "1a", 0, 0, 0], ["Al", "1b", 0, 0, 0.5], ["O", "2d", "1/3", "2/3", 0.0827], ["O", "2d", "1/3", "2/3", 0.4238]], "relaxed_in": "r²SCAN", "starting_structure": "a calculated one from the Open Quantum Materials Database"}, "values": {"host_band_gap_eV": 2.42, "stable_charges": [0], "further_charges_may_be_stable": true, "transition_levels": [], "formation_energy_with_fermi_level_at_valence_band_top_eV": {"0": -0.07, "-1": 2.67}, "formation_energy_with_fermi_level_in_mid_gap_eV": -0.07, "growth_for_these_energies": {"chemical_potentials_from_elements_at_0_K_eV": {"Co": -2.15, "Ga": -3.86}, "in_equilibrium_with": ["the phases into which the crystal would decompose, in its place", "elemental Ag", "solid AgAlO₂ from the Materials Project", "solid AgGaO₂ from the Materials Project", "solid Al₂O₃ from the Materials Project", "solid AgCoO₂ from the Materials Project"]}}, "ground_state": {"method": "r²SCAN", "program": "our DFT code", "energy_above_hull_meV_per_atom": 8, "magnetic_order": "none"}, "notes_on_the_results": {"notes": ["Aligned by the mean electrostatic potential, HSE06's valence-band top lies 0.69 eV below r²SCAN's, and its conduction-band bottom 0.24 eV above r²SCAN's, whose gap is 1.49 eV with the supercell's settings. Unless it is said below, a deep level stays put while those edges move, so its depth changes by that edge's shift.", "No negative state was found to be stable in the gap (though the crossing (0/−1) lies only 0.32 eV inside the conduction band).", "At a charge of 0, it has 6 O at 1.92 Å, where Ga had 6 O at 1.98 Å. At a charge of +1 the defect has the localised hole. 44% of its orbital is on one Co. The Co's 6 bonds to O, of 1.92 Å, shorten by between 0.00 and 0.03 Å.", "By these energies the crystal can't form from O₂ at 1000 K and 1 bar (−1.10 eV for O), so, of the growths that its competing phases allow, the one that needs the least of that gas is taken, whether or not it is the best. These energies put the crystal 8 meV per atom above its competing phases of other formulas, which is within the functional's error, so it is taken as level with them, which narrows the chemical potentials' range or fixes them.", "The following capture's numbers are only for information, and aren't settled, since the energy of one of its two charges isn't. At a charge of +1 the defect can capture an electron from the conduction-band bottom, which frees 2.22 eV. The atoms then move, by 0.5 amu^½ Å in mass-weighted distance, and give 0.21 eV to phonons, so the emission peaks at 2.01 eV. Of that relaxation, 0.13 eV is the correction for the cell's size, mostly for the ions' polarisation beyond it. The motion and its forces are only those within the cell. By the forces that set off that motion, the phonons' mean energy is 66 meV, and so the Huang–Rhys factor is 3.2. That makes the band 0.28 eV wide at half its height in the cold, and 0.30 eV at 300 K. The two states' parabolas cross 4.8 eV up, which is the classical barrier to capture without light. Any error in HSE06's gap passes into these energies.", "Where Co has a partly filled d or f shell, its levels are less sure, since r²SCAN misplaces such a shell. At a charge of −1 a state with one unpaired electron lay lowest in PBEsol, but had some of its charge in a band. So the one that was kept, with three unpaired electrons, may be an excited state, and that charge more stable than it seems.", "At a charge of +1 no opposite charge draws the hole, and the perfect crystal may trap one about as deeply, as it did in about half of our other such cases. So that charge's energy and levels aren't settled. Whether a charge more positive than 0 is stable isn't known, since that turns on an energy that this method can't give.", "These numbers aren't settled, and are only for information. With the Fermi level at the valence-band top, the formation energy came out at −0.28 eV at a charge of +1. A localised carrier's energy is from an orbital of the distorted cell without it, and moves with its band edge from r²SCAN to HSE06. Counted from the valence-band top, the runs put the level (+1/0) at 0.21 eV.", "When neutral it costs about nothing, so it mixes freely with the host."]}, "run_times": {"this_property": ["Our DFT code, r²SCAN single point (8 atoms, 128 k-points): 5 s on 4 vCPUs (AMD EPYC).", "Our DFT code, HSE06 single point with band energies (8 atoms, 225 k-points, bands at 3 k-points): 62 s on 16 vCPUs (AMD EPYC).", "Our DFT code, r²SCAN single point with band energies (8 atoms, 225 k-points, bands at 4 k-points): 7 s on 4 vCPUs (AMD EPYC).", "Our DFT code, r²SCAN DFPT Γ-point phonons, permittivity and Born charges with their ground state (8 atoms, 225 k-points, further k-points of its own for the field's response): 18 s on 16 vCPUs (AMD EPYC).", "pydefect, finite-size charge corrections, 26 runs: 2 to 4 s each on 4 vCPUs, summing to 69 s.", "Its runs, timed or not, include those on the perfect crystal, and any on an element, but not those behind its hull of competing phases."]}}